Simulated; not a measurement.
{"formula": "LaOsN3", "space_group": "P2_1/c", "property": "Mössbauer parameters", "of": {"nucleus": "189Os"}, "method": {"name": "r²SCAN", "program": "dft", "known_error": "These runs use's own PAW data, which differ from the ground state's."}, "notes": ["The parameters are for atoms at rest. Velocities are for the γ ray of 36.2 keV. The coupling is eQVzz, for the ground level's tabulated quadrupole moment Q of +860 mb (Stone, IAEA, INDC(NDS)-0833, 2021).", "The isomer shift is against a source of ¹⁸⁹Ir, from the density at the nucleus by a straight line that is fitted to the measured shifts of 5 sites. So few sites, none of them in an alloy, make the known error itself unsure, and three of them are complex ions, which we calculated in salts of our own choice. We haven't compared this nucleus's calculated couplings with measured ones.", "Spin–orbit coupling is left out, which can move the gradients at and beside Os. In our tests it moved some heavy elements' by next to nothing, and Bi's in Bi₂Se₃ by over half."], "caution": "The crystal's structure or ground state is in some doubt; see the notes after the results.", "values": {"sites": {"Os": {"isomer_shift_mm_per_s": -2.6, "quadrupole_coupling_mm_per_s": 19.22, "Vzz_1e21_V_per_m2": 27.0, "asymmetry": 0.34, "Vzz_axis": "at 35° to its shortest bond (to N)"}}}, "structure": {"cell": {"a": 4.828, "b": 10.147, "c": 7.205, "beta": 108.72}, "sites": [["La", "4e", 0.2557, 0.1688, 0.0258], ["Os", "4e", 0.3038, 0.5713, 0.8454], ["N", "4e", 0.0211, 0.1508, 0.6633], ["N", "4e", 0.3013, 0.5859, 0.5964], ["N", "4e", 0.3954, 0.1133, 0.4042]], "relaxed_in": "r²SCAN", "starting_structure": "a calculated one from the Materials Project"}, "ground_state": {"method": "r²SCAN", "program": "dft", "energy_above_hull_meV_per_atom": 198, "magnetic_order": "none"}, "notes_on_the_results": {"notes": ["By Löwdin's projections in the DFT code, Os's d orbitals hold 6.11 electrons, and dxy + dx²−y² − (dxz + dyz)/2 − dz² is +0.05, with z along the axis of Vzz. These counts move charge from anions to cations, so they compare only between sites with like neighbours, and to about 0.03 electron. A positive imbalance makes Vzz more positive, but uneven p orbitals, which aren't counted, often outweigh it.", "The remaining notes are on the crystal's structure and ground state.", "Another structure of this formula, one from the Materials Project in space group Imma, lies 19 meV per atom below the crystal.", "In r²SCAN, a gap as narrow as this crystal's is often half the real one, or less."]}, "run_times": {"this_property": ["r²SCAN single point with electric field gradients (20 atoms, 120 k-points): 72 s on 4 vCPUs (Intel Xeon).", "r²SCAN single point (20 atoms, 120 k-points): 20 s on 16 vCPUs (Intel Xeon).", "Together these used 10 vCPU-minutes."]}}